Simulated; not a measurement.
{"fragment": "SiHCl2", "formula": "SiHCl2", "covered_by": "PF3*, 7 in the cell, or 4.4 a nm²", "face": "MnP-type RhSi(011)", "about": "Part of a network of reactions for the thermal atomic layer deposition of RhSi on itself. The slab was cut from the crystal at rev-vdW-DF2's lattice (a = 5.570, b = 3.107, c = 6.393 Å), and is 7.0 Å thick, with its lowest 50% of atoms held and Si outermost. In rev-vdW-DF2 it had the lowest surface energy of 38 endings of 9 low-index faces that aren't polar, each in its smallest cell, at chemical potentials midway between those of the film's equilibria with its two neighbouring solids. In rev-vdW-DF2's tests of this slab with Cl, CO and an adatom, a finer k-mesh than the energies' moved an energy of adsorption by up to 0.02 eV (1.2%), and more held layers by 0.05 eV (3.8%), where the percentages are of those energies' mean size. The film is taken to be this form of the crystal, though it may grow in another, or be amorphous.", "method": "Plane-wave PAW DFT in our DFT code. rev-vdW-DF2 made the structures and vibrations, from starts that learned potentials proposed, and r²SCAN+rVV10, optB88-vdW and RPBE are single points on those structures. optB88-vdW is close kin to rev-vdW-DF2, so their agreement shows little. RPBE has no dispersion, so it binds large fragments too weakly, to the slab and to each other. A star marks what is adsorbed. Energies are electronic, with no zero-point energy unless they say so. PET-MAD ran with D3 dispersion. The slab is Rh48Si48, with its lowest 48 atoms held, in a cell of 1.58 nm² by 22.5 Å, with a dipole correction. Its k-mesh is 2×2 shifted for structures and 2×2 shifted for energies, which are extrapolated from a Gaussian smearing of 0.2 eV. Each energy had a search for lower electronic states. rev-vdW-DF2's also tested for a magnet, and the other methods have spin only where it found one. In a bond or a structure the slab's atoms are marked (s) and the layer's (l), and z is from the slab's highest atom under the layer alone. Atoms count as bonded within 1.22 times the sum of their covalent radii plus 0.1 Å, and hollows of different stacking aren't told apart. Wavenumbers are with the slab held still, so by the reduced mass the stretch of a bond to one of its atoms is too low, by up to about half where that atom is much the lighter. The layer is held still too, so the stretch of a heavy atom's bond to one of its light atoms can be several times too low. The layer's copies are spectators, and whatever the equation names is added to them. Every structure has that same count, which stay whole on the slab but are arranged anew, and its energy is taken against the layer alone, as its own search arranged it, which needn't be the lowest way. What is added can squeeze the spectators into the rest of a small cell, which can cost more than on a wide face at this coverage. Only a metal atom that is added, bare or in a complex, may bond to spectators, and not if one of its ligands is their like. Any other bond to one counts as another species, and so as another step. Whether such a layer would form, or last at a process's temperature, isn't tested here.", "the_layer_alone_in_rev-vdW-DF2": {"copies_by_their_bonds": {"P to 1 Rh": 7}}, "known_errors": ["Against 9 binding energies of H, O and small molecules on Ru, Rh and Ir, derived from measurements, the mean absolute error was 0.33 eV (29% of the mean size) in rev-vdW-DF2, 0.49 (43%) in r²SCAN+rVV10, 0.33 (29%) in optB88-vdW and 0.29 (25%) in RPBE. In rev-vdW-DF2, all of them were too strong. RPBE's error is mostly that of NH₃ and two alkanes, which it binds too weakly or not at all. In rev-vdW-DF2, 7 differences between them of over 0.2 eV (0.61 on average) were 25% off, and 100% had the right sign. So rev-vdW-DF2 missed our pass mark (0.2 eV and 25%, with differences under 50% off and 85% right in sign). Trends between faces are barely tested. No measured case had a halogen, a precursor or a large ligand, or was on Mo or a compound.", "That check is of clean faces. Among spectators only two values were checked, water's binding among O on Ru and CO's barrier to burning among O on Rh (with 0.44 of a layer, against the measured 0.5), and the mean absolute error was 0.18 eV (20% of the mean size) in rev-vdW-DF2, 0.33 (37%) in r²SCAN+rVV10, 0.18 (21%) in optB88-vdW and 0.27 (30%) in RPBE. These are too few for a pass.", "A lower arrangement may exist. A fragment that is no step's reactant has seldom had such a start.", "Of 161 random states and tops on covered faces, a search twice as long from another seed found one lower by over 0.1 eV for 29 (18%), by 1.12 eV at most, and only a higher one for 25. It found one for 1 of the 2 that had none.", "In 14 random cases with no spin in the narrower cells, VASP's r²SCAN+rVV10 gave the saddles' heights over their two ends within 0.008 eV of this program's on average (1.0% of their mean size), and 0.04 eV at worst."], "search": "The learned potential PET-MAD relaxed 64 starts, and then 32 changes to the lowest. Some were set aside, as a spectator broke up (7 starts); it broke up (3 starts). Another learned potential relaxed the lowest again. DFT relaxed 5 of the proposed structures.", "reaction": "2 HCl(g) + SiH4(g) → SiHCl2* + 2.5 H2(g)", "its_energy_eV": {"covered": {"rev-vdW-DF2": -1.75, "r²SCAN+rVV10": -2.04, "optB88-vdW": -1.79, "RPBE": 0.07, "range": "2.11 eV, 149% of their mean size (0.29 eV without RPBE)", "signs": "differ, but only by RPBE's"}, "clean": {"rev-vdW-DF2": -3.05, "r²SCAN+rVV10": -3.23, "optB88-vdW": -3.02, "RPBE": -2.01}}, "rise_from_the_clean_face_eV": {"rev-vdW-DF2": 1.29, "r²SCAN+rVV10": 1.19, "optB88-vdW": 1.23, "RPBE": 2.08, "range": "0.89 eV, 61% of their mean size (0.10 eV without RPBE)", "signs": "agree"}, "in_rev-vdW-DF2": {"bonded": "Cl to 1 Si (×2); Si to 1 Rh", "bonded_on_the_clean_face": "Cl to 1 Si; Si to 2 Rh; H to 1 Rh", "bonds_to_the_slab_Å": {"Cl1–Si(s)": [2.42], "Si2–Rh(s)": [2.29], "Cl4–Si(s)": [2.6]}, "own_bonds_Å": {"Cl1–Si2": 2.22, "Si2–H3": 1.48, "Si2–Cl4": 2.16}, "bader_charge_e": 0.02, "bader_charges_e": {"Cl1": -0.69, "Si2": 1.96, "H3": -0.58, "Cl4": -0.68}, "work_function_eV": {"the_layer_alone": 5.37, "with_it": 5.26}, "wavenumbers_cm-1": "82 98 130 149 164 201 302 368 423 680 825 2230", "to_the_nearest_spectators_Å": ["Cl4–F(l) 2.83", "Cl4–F(l) 2.97", "Si2–F(l) 3.10"], "structure_Å": "Cl1 0.00 0.00 2.36; Si2 -1.65 -1.34 1.72; H3 -2.67 -0.95 2.70; Cl4 -0.85 -3.10 2.68; Si(s) 0.66 -0.33 0.06; Rh(s) -1.39 -1.56 -0.55; Si(s) -0.59 -3.70 0.17; F(l) -1.71 -5.78 2.97; F(l) 1.78 -4.46 2.84; F(l) -4.28 -2.60 2.75"}, "doubts": ["Some of these results are doubtful; see the notes after them."], "notes_on_the_results": {"doubts": ["In rev-vdW-DF2 4 of 5 starts of SiHCl2* on the clean face didn't stay as they were. The lowest of those became SiHCl* + Cl*, 0.38 eV below the given state, which may be short-lived."]}, "run_times": ["a search for a fragment's layers with the learned potential PET-MAD (144 atoms): 4,945 s on 16 vCPUs (AMD EPYC).", "anneals by molecular dynamics, and relaxations with a learned potential, and not DFT (124 atoms): 67 s on one shared H100.", "relaxations with a learned potential, and not DFT, 2 runs (124 to 128 atoms): 1 to 3 s each on one shared H100.", "rev-vdW-DF2 relaxation of a slab in our DFT code, 10 runs (124 to 128 atoms): 114 to 479 s each on 16 vCPUs (AMD EPYC, Intel Xeon).", "rev-vdW-DF2 single point on a slab in our DFT code, with a search for lower electronic states, 4 runs (124 to 128 atoms): 65 to 423 s each on 16 vCPUs (AMD EPYC, Intel Xeon).", "a search for a fragment's poses with the learned potential PET-MAD (100 atoms): 365 s on 16 vCPUs (Intel Xeon).", "a search for a fragment's poses among spectators with the learned potential PET-MAD (128 atoms): 599 s on 16 vCPUs (Intel Xeon).", "r²SCAN+rVV10 single point on a slab in our DFT code, with a search for lower electronic states, 2 runs (124 to 128 atoms): 131 to 206 s each on 16 vCPUs (AMD EPYC, Intel Xeon).", "optB88-vdW single point on a slab in our DFT code, with a search for lower electronic states, 2 runs (124 to 128 atoms): 32 to 89 s each on 16 vCPUs (AMD EPYC, Intel Xeon).", "RPBE single point on a slab in our DFT code, with a search for lower electronic states, 2 runs (124 to 128 atoms): 31 to 81 s each on 16 vCPUs (AMD EPYC, Intel Xeon).", "rev-vdW-DF2 force constants of an adsorbate by finite differences in our DFT code (128 atoms): 484 s on 16 vCPUs (AMD EPYC)."]}